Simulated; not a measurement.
{"material": "Al0.75Sc0.25N with Ca on 4.17% of the cation sites and O on 4.17% of the anion sites, stress-free", "series": ["Wurtzites with 2 Ca on cation sites and 2 O on anion sites, in a cell of 48 formula units, stress-free: the host changes", "Al0.75Sc0.25N with 2 X on cation sites and 2 O on anion sites, in a cell of 48 formula units, stress-free: the element X changes", "Al0.75Sc0.25N with n Ca on cation sites and n O on anion sites, in a cell of 48 formula units, stress-free: the number n changes"], "method": "Plane-wave PAW DFT in our DFT code, with static nuclei, in a neutral periodic cell of 48 formula units, Al34Sc12Ca2N46O2. Structures were searched with the learned potential PET-MAD, which also proposed the steps, and relaxed on r²SCAN+rVV10's forces at the k-point (¼, ¼, ¼). Values in r²SCAN, PBEsol and LDA are each relaxed again in that functional, on its own lattice, and HSE06's are single points on the r²SCAN+rVV10 structures. Energies, gaps and charges are taken on four k-points that include Γ, after a search for lower electronic states, which also tries spin in the main method, and in the others if the gap is narrow. A gap is between the last filled and the first empty level there, a defect's included. The smooth cutoff is centred at 570 eV, or 510 eV in HSE06. The cell's size and c/a are free, and it keeps its hexagonal shape. The cations are in one fixed quasi-random arrangement. Coordinations are Hoppe's effective ones, with their weighted bond lengths. The dopants' and vacancies' sites aren't searched again in the reversed state, so it can differ in energy. Uniform reversal is a climbing elastic band on which the columns of atoms along c are held in step. The atoms are otherwise free. A barrier is its top over the starting state. That top wasn't tested for a second unstable direction, so a lower way may lie beside it. The polarisation is half the charge that a reversal moves along c, by Berry phases. Those phases, and the images' and the reversed state's energies, are at (¼, ¼, ¼). The steepest slope is the field along c at which the band's own path would run downhill throughout. Nothing is relaxed in a field, so it only estimates the intrinsic coercive field. Real films switch by nuclei and moving walls, at lower fields. The free path holds no atoms, and its barrier depends on the cell's size. It was searched with PET-MAD, on which its way between the saddles rests. The other methods have only the saddle that is highest in the main one.", "known_errors": ["The checks against measurements give mean differences, for r²SCAN+rVV10 unless another method is named. Our marks were set beforehand. A value's is in brackets, and changes between compositions or stresses have to be within 50% of their size, with 80% going the right way.", "The polarisation, against the remanent one of AlScN, AlBN, AlYN, AlGdN, GaScN and ZnMgO films: 7% off on 15 values (mark 10%); the changes are 37% off; 6 of 6 go the right way. This met our marks.", "The steepest slope of a uniform reversal's energy against its polarisation, in stress-free cells, against alloy films' coercive fields: 4.0 times as large on 9 values (mark 50%). This missed our marks. In clamped AlScN it's 6 times. Films switch by nuclei and moving walls.", "That slope's relative changes, against those of coercive fields: the changes are 39% off; 12 of 14 go the right way. This met our marks.", "Barriers have no measured values. Other dopants weren't checked, nor the effects of vacancies.", "VASP's r²SCAN+rVV10 differs by 1% on 6 barriers (of 228 meV per formula unit on average).", "In undoped crystals, on 24 barriers (of 409 meV per formula unit on average), the differences from the RPA are 3% for r²SCAN+rVV10, 4% for r²SCAN, 8% for PBEsol, 4% for LDA and 2% for HSE06.", "The free path is searched twice, the second time harder, and the lower sound one is kept. ", "Our DFT code warns that the Berry phases' mesh is coarse, but 2×2×4 k-points changed 7 polarisations by 0.2% at most.", "Another quasi-random arrangement of the dopants changed 12 uniform barriers by 4% on average, and 19 meV per formula unit at most."], "starting_state": {"r²SCAN+rVV10": {"a_A": 3.247, "c_A": 5.01, "c_over_a": 1.543, "mean_u": 0.3932, "least_and_most_buckling_of_a_column_A": [0.21, 0.65], "volume_per_cation_site_A3": 22.87, "by_element": {"Al": {"coordination": 4.0, "bond_A": 1.9, "bader_charge_e": 2.5}, "Sc": {"coordination": 4.0, "bond_A": 2.08, "bader_charge_e": 1.89}, "Ca": {"coordination": 4.0, "bond_A": 2.242, "bader_charge_e": 1.44}, "N": {"coordination": 3.7, "bond_A": 1.934, "bader_charge_e": -2.33}, "O": {"coordination": 3.2, "bond_A": 1.892, "bader_charge_e": -1.7}}}, "gap_eV": {"r²SCAN+rVV10": 3.5, "HSE06": 4.41}}, "uniform_reversal": {"by the layered hexagonal structure": {"motion": "Each buckled layer flattens, and buckles the other way.", "barrier_meV_per_formula_unit": {"r²SCAN+rVV10": 126.1, "r²SCAN": 135.8, "PBEsol": 90.2, "LDA": 83.9, "HSE06": 124.0}, "polarisation_uC_per_cm2": {"r²SCAN+rVV10": 111.0, "r²SCAN": 111.4, "PBEsol": 109.4, "LDA": 110.1}, "steepest_slope_as_a_field_there_and_back_MV_per_cm": {"r²SCAN+rVV10": [16.4, 15.9], "r²SCAN": [17.6, 17.1], "PBEsol": [12.4, 12.1], "LDA": [12.0, 11.6]}, "reversed_state's_energy_meV_per_formula_unit": {"r²SCAN+rVV10": 12.7, "r²SCAN": 12.4, "PBEsol": 11.3, "LDA": 11.9}, "r²SCAN+rVV10": {"anions'_mean_travel_against_the_cations_A": 1.072, "effective_charge_of_an_anion_over_that_travel_e": -2.96, "images": {"charge_switched_uC_per_cm2": [0.0, 7.3, 17.8, 33.3, 55.3, 86.1, 128.7, 151.2, 174.6, 192.0, 204.9, 214.6, 221.9], "energy_meV_per_formula_unit": [0.0, 7.9, 31.0, 65.7, 100.8, 120.9, 125.6, 121.0, 99.7, 69.7, 40.9, 20.4, 12.7], "largest_force_left_eV_per_A": 0.04}}, "top": {"r²SCAN+rVV10": {"a_A": 3.402, "c_A": 4.344, "c_over_a": 1.277, "mean_u": 0.516, "least_and_most_buckling_of_a_column_A": [-0.08, -0.03], "volume_per_cation_site_A3": 21.77, "by_element": {"Al": {"coordination": 4.3, "bond_A": 1.956, "bader_charge_e": 2.51}, "Sc": {"coordination": 4.8, "bond_A": 2.106, "bader_charge_e": 1.88}, "Ca": {"coordination": 4.9, "bond_A": 2.219, "bader_charge_e": 1.42}, "N": {"coordination": 4.3, "bond_A": 1.995, "bader_charge_e": -2.33}, "O": {"coordination": 2.7, "bond_A": 1.89, "bader_charge_e": -1.67}}}, "gap_eV": {"r²SCAN+rVV10": 2.31, "HSE06": 3.17}}}}, "lowest_free_path_found": {"search": "PET-MAD relaxed 10 paths, towards 1 reversed state. The one that was kept, by its r²SCAN+rVV10 top, began as the route by the layered hexagonal structure, taken by single columns. It has 21 high summits in PET-MAD, of which r²SCAN+rVV10 refined 1.", "barrier_meV_per_formula_unit": {"r²SCAN+rVV10": 69.9, "r²SCAN": 68.1, "PBEsol": 65.4, "LDA": 67.3, "HSE06": 66.7}, "r²SCAN+rVV10": {"barrier_eV_per_cell": 3.36, "barrier_over_the_lowest_uniform_one": 0.55, "columns_at_the_top": {"under a fifth of the way": 6, "on their way": 2, "over four fifths of the way": 16}}, "top": {"r²SCAN+rVV10": {"a_A": 3.271, "c_A": 4.983, "c_over_a": 1.523, "mean_u": 0.5362, "least_and_most_buckling_of_a_column_A": [-0.62, 0.65], "volume_per_cation_site_A3": 23.08, "by_element": {"Al": {"coordination": 3.9, "bond_A": 1.895, "bader_charge_e": 2.5}, "Sc": {"coordination": 4.0, "bond_A": 2.083, "bader_charge_e": 1.89}, "Ca": {"coordination": 4.2, "bond_A": 2.264, "bader_charge_e": 1.44}, "N": {"coordination": 3.7, "bond_A": 1.931, "bader_charge_e": -2.33}, "O": {"coordination": 3.1, "bond_A": 1.881, "bader_charge_e": -1.71}}}, "gap_eV": {"r²SCAN+rVV10": 3.29, "HSE06": 4.15}}}, "changes": {"from": "AlN with Sc on 25% of the cation sites, stress-free", "the barrier to uniform reversal by the layered hexagonal structure, in meV per formula unit": {"r²SCAN+rVV10": 8.7, "r²SCAN": 9.0, "PBEsol": 4.8, "LDA": 4.1, "HSE06": 8.7, "methods_agree_on_the_sign": "yes"}, "the barrier on the lowest free path found, in meV per formula unit": {"r²SCAN+rVV10": -5.3, "r²SCAN": -5.1, "PBEsol": -6.0, "LDA": -6.1, "HSE06": -5.6, "methods_agree_on_the_sign": "yes"}, "the polarisation that reverses by the layered hexagonal structure, in μC/cm²": {"r²SCAN+rVV10": -5.9, "r²SCAN": -5.9, "PBEsol": -6.2, "LDA": -6.5, "methods_agree_on_the_sign": "yes"}}, "r²SCAN+rVV10_structure_at_the_top_by_the_layered_hexagonal_structure": {"cell_A": [[10.207, 0.0, 0.0], [0.0, 11.786, 0.0], [0.0, 0.0, 8.689]], "fractional_positions": {"Al": "0.9974 0.0026 0.9677; 0.1570 0.2527 0.9696; 0.0036 0.1612 0.2190; 0.1671 0.4062 0.2168; 0.9962 0.0016 0.4703; 0.1575 0.2507 0.4682; 0.9985 0.1597 0.7193; 0.1607 0.4140 0.7200; 0.9978 0.4977 0.9426; 0.1628 0.9243 0.2229; 0.9979 0.4968 0.4950; 0.1619 0.7553 0.4673; 0.9964 0.6696 0.7153; 0.1607 0.9196 0.7146; 0.3306 0.1731 0.2197; 0.5005 0.4157 0.2192; 0.5076 0.2506 0.4657; 0.3298 0.4968 0.9700; 0.5046 0.7495 0.9615; 0.5022 0.9216 0.2226; 0.5046 0.7550 0.4758; 0.5044 0.9184 0.7154; 0.8386 0.2443 0.9918; 0.6678 0.1612 0.2248; 0.6725 0.9980 0.4674; 0.8356 0.2439 0.4482; 0.6711 0.1553 0.7138; 0.6666 0.5090 0.9673; 0.8340 0.7508 0.9648; 0.8378 0.9214 0.2248; 0.6688 0.5029 0.4701; 0.8346 0.7546 0.4722; 0.6712 0.6761 0.7145; 0.8375 0.9169 0.7130", "Sc": "0.1583 0.7541 0.9703; 0.3308 0.0014 0.9718; 0.5079 0.2527 0.9770; 0.3335 0.0016 0.4685; 0.3302 0.1748 0.7192; 0.5041 0.4197 0.7208; 0.3375 0.6703 0.2206; 0.3278 0.4934 0.4674; 0.3327 0.6697 0.7191; 0.6742 0.9941 0.9719; 0.8324 0.4134 0.2208; 0.6658 0.6754 0.2238", "Ca": "0.9984 0.6590 0.2233; 0.8257 0.4003 0.7214", "N": "0.9995 0.0035 0.2303; 0.1615 0.2459 0.2274; 0.9967 0.1656 0.4787; 0.1514 0.4088 0.4763; 0.9995 0.0011 0.7252; 0.1459 0.2544 0.7286; 0.9986 0.1659 0.9774; 0.1591 0.4165 0.9789; 0.1746 0.7679 0.2325; 0.9984 0.6636 0.4901; 0.1537 0.9179 0.4770; 0.0117 0.5057 0.7208; 0.1553 0.7598 0.7218; 0.9849 0.6568 0.9601; 0.1540 0.9268 0.9788; 0.3342 0.0076 0.2268; 0.5044 0.2473 0.2333; 0.3313 0.1835 0.4723; 0.5124 0.4126 0.4711; 0.3328 0.9945 0.7242; 0.5196 0.2425 0.7227; 0.3219 0.1801 0.9817; 0.5023 0.4279 0.9838; 0.3290 0.4844 0.2212; 0.4996 0.7661 0.2342; 0.3337 0.6750 0.4777; 0.5123 0.9171 0.4777; 0.3203 0.4904 0.7323; 0.5112 0.7594 0.7221; 0.3428 0.6623 0.9742; 0.5005 0.9073 0.9786; 0.6690 0.0008 0.2338; 0.8361 0.2348 0.2259; 0.6728 0.1648 0.4742; 0.8330 0.4107 0.4677; 0.6705 0.9966 0.7203; 0.6819 0.1678 0.9820; 0.8370 0.4113 0.9811; 0.6577 0.4985 0.2263; 0.8280 0.7683 0.2353; 0.6686 0.6685 0.4822; 0.8361 0.9208 0.4796; 0.6612 0.5204 0.7299; 0.8341 0.7562 0.7193; 0.6694 0.6730 0.9711; 0.8485 0.9106 0.9762", "O": "0.0138 0.4771 0.2355; 0.8337 0.2147 0.7325"}}, "run_times": ["one route's r²SCAN+rVV10 relaxations and elastic bands in our DFT code, with starts and steps from PET-MAD (96 atoms): 808 s on 8 vCPUs (AMD EPYC 9755).", "a search for paths with PET-MAD, and its r²SCAN+rVV10 saddles in our DFT code, 2 runs (96 atoms): 2,096 to 6,285 s each on 16 vCPUs (Intel Xeon 6975P-C, Intel Xeon Platinum 8259CL).", "r²SCAN+rVV10 single points in our DFT code, with a search for lower electronic states and Bader charges (96 atoms): 697 s on 8 vCPUs (AMD EPYC 9755).", "the phases, bands and saddle relaxed again in r²SCAN, in our DFT code, with steps from PET-MAD (96 atoms): 576 s on 8 vCPUs (AMD EPYC 9755).", "r²SCAN single points in our DFT code, with a search for lower electronic states (96 atoms): 296 s on 8 vCPUs (AMD EPYC 9755).", "the phases, bands and saddle relaxed again in PBEsol, in our DFT code, with steps from PET-MAD (96 atoms): 369 s on 8 vCPUs (AMD EPYC 9755).", "PBEsol single points in our DFT code, with a search for lower electronic states (96 atoms): 101 s on 8 vCPUs (AMD EPYC 9755).", "the phases, bands and saddle relaxed again in LDA, in our DFT code, with steps from PET-MAD (96 atoms): 345 s on 8 vCPUs (AMD EPYC 9755).", "LDA single points in our DFT code, with a search for lower electronic states (96 atoms): 68 s on 8 vCPUs (AMD EPYC 9755).", "HSE06 single points in our DFT code, with a search for lower electronic states (96 atoms): 37 s on one H100.", "r²SCAN+rVV10 single points in our DFT code, with a search for lower electronic states and Berry phases (96 atoms): 497 s on 8 vCPUs (AMD EPYC 9755).", "r²SCAN single points in our DFT code, with a search for lower electronic states and Berry phases (96 atoms): 548 s on 8 vCPUs (AMD EPYC 9755).", "PBEsol single points in our DFT code, with a search for lower electronic states and Berry phases (96 atoms): 136 s on 8 vCPUs (AMD EPYC 9755).", "LDA single points in our DFT code, with a search for lower electronic states and Berry phases (96 atoms): 83 s on 8 vCPUs (AMD EPYC 9755)."]}